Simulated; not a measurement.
{"formula": "AlSeCl7", "space_group": "P1", "property": "band gap under pressure", "method": {"name": "r²SCAN+rVV10, from cells of slightly less and more volume with the shape and atoms relaxed, at 0 K", "program": "dft", "known_error": "In our tests of r²SCAN on nine mostly stiff crystals without moments, the gap's dE/d ln V was on average 1.0 eV from the measured one and its dE/dP 7 meV per GPa, though a soft crystal's error per GPa can be many times that."}, "notes": ["Its molecules, chains or layers are only weakly bound to one another, so the modulus, and any slope per GPa, is rough.", "The remaining notes are on the crystal's structure and ground state.", "In a crystal of molecules, the gap in r²SCAN+rVV10 was typically 35 to 45% narrower than by G₀W₀ in our tests."], "caution": "Some of these results are doubtful; see the notes after them.", "values": {"gap_slope_with_pressure_meV_per_GPa": 46.3, "gap_slope_with_log_volume_eV": -0.59, "least_direct_gap_slope_with_log_volume_eV": -0.59, "hydrostatic_bulk_modulus_GPa": 12.7}, "structure": {"cell": {"a": 6.257, "b": 8.141, "c": 9.651, "alpha": 85.5, "beta": 77.42, "gamma": 83.06}, "sites": [["Al", "1a", 0, 0, 0], ["Al", "1a", 0.2617, 0.4316, 0.4375], ["Se", "1a", 0.5825, 0.6006, 0.0083], ["Se", "1a", 0.8029, 0.0383, 0.4824], ["Cl", "1a", 0.0423, 0.2054, 0.8515], ["Cl", "1a", 0.0882, 0.9262, 0.5601], ["Cl", "1a", 0.0865, 0.059, 0.1933], ["Cl", "1a", 0.209, 0.7891, 0.9058], ["Cl", "1a", 0.2732, 0.6359, 0.2784], ["Cl", "1a", 0.3489, 0.5104, 0.6187], ["Cl", "1a", 0.4424, 0.3768, 0.9864], ["Cl", "1a", 0.4715, 0.2214, 0.3441], ["Cl", "1a", 0.5802, 0.0787, 0.6839], ["Cl", "1a", 0.6849, 0.8132, 0.4371], ["Cl", "1a", 0.6633, 0.9411, 0.0493], ["Cl", "1a", 0.7793, 0.6187, 0.7958], ["Cl", "1a", 0.836, 0.502, 0.1216], ["Cl", "1a", 0.9237, 0.3752, 0.4853]], "relaxed_in": "r²SCAN+rVV10", "starting_structure": "a calculated one from the Materials Project"}, "ground_state": {"method": "r²SCAN+rVV10", "program": "dft", "energy_above_hull_meV_per_atom": 0, "band_gap_eV": 3.17, "magnetic_order": "none"}, "notes_on_the_results": {"notes": ["With 2% less and more volume (steps of 0.02 in ln V), and the shape and atoms relaxed, the pressure changes by +0.28 and −0.23 GPa, which is a bulk modulus of 12.7 GPa. Each 1% of volume changes a by 0.31%, b by 0.32% and c by 0.38%, and the angles too.", "The r²SCAN+rVV10 gap changes by +12 meV when squeezed and by −12 meV when stretched, so dE/d ln V is −0.59 eV and dE/dP is 46.3 meV per GPa.", "The gap stays direct, so the least direct gap has nearly the same slope.", "A slope of under 1 eV in the volume is within the method's error, so even its sign is unsure."]}, "run_times": {"this_property": ["r²SCAN+rVV10 relaxation in a fixed cell, 11 runs (18 atoms, 90 k-points): from 19 s (1 step) to 2.0 min (5 steps) on 16 vCPUs, summing to 8.3 min.", "r²SCAN+rVV10 single point with band energies, 3 runs (18 atoms, 24 k-points, bands at 38 k-points): 11 to 25 s each on 16 vCPUs, summing to 48 s.", "Together these used 2.4 vCPU-hours."]}}